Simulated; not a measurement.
{"title": "HF breaking the Si–Si back bond of (*Ge)(*GeH)(*Si)Si(OH), with a second HF as the proton's relay, on Si₀.₅Ge₀.₅(100), with OH on each dimer's Si and H on its Ge, on alternate sides of the row, at site 2", "sort": "cleavage of a back bond", "process": "chemical etching, by neutral molecules or atoms in a vacuum, with no ions, light or solvent", "equation": "(*Ge)(*GeH)(*Si)Si(OH) + HF(g) + HF(g) → (*Ge)(*GeH)SiF(OH) + *SiH + HF(g)", "notation": "A star marks an atom that is bound to the rest of the solid, a dot a dangling bond, and (g) one molecule or atom in the gas.", "surface": "Si₀.₅Ge₀.₅(100), with OH on each dimer's Si and H on its Ge, on alternate sides of the row.", "molecules": ["HF, hydrogen fluoride"], "series": [{"series": "A molecule breaks one of a surface atom's bonds (the etchant: HF; the surface: Si₀.₅Ge₀.₅(100), with OH on each dimer's Si and H on its Ge, on alternate sides of the row; the site: 2; the bond: to *Si (a back bond); the atom's end groups: (OH); the atom's bonds to the solid: 3)", "what_changes": "the proton's relay", "here": "HF"}, {"series": "A molecule breaks one of a surface atom's bonds (the etchant: HF; the proton's relay: HF; the surface: Si₀.₅Ge₀.₅(100), with OH on each dimer's Si and H on its Ge, on alternate sides of the row; the site: 2; the atom's end groups: (OH); the atom's bonds to the solid: 3; the kind of bond: one to the solid)", "what_changes": "the bond", "here": "to *Si (a back bond)"}, {"series": "A molecule breaks one of a surface atom's bonds (the etchant: HF; the proton's relay: HF; the atom's end groups: (OH); the atom's bonds to the solid: 3; the kind of bond: one to the solid)", "what_changes": "the surface and its site, and where an atom has unlike bonds the one that breaks", "here": "Si₀.₅Ge₀.₅(100), with OH on each dimer's Si and H on its Ge, on alternate sides of the row; site 2; (*Ge)(*GeH)(*Si)Si(OH); bond to *Si (a back bond)"}], "method": {"slab": "The slab was cut from the bulk crystal, with 7 atomic layers and an H-capped back. The lowest 2 layers and their H are held. The best arrangements from annealing with the learned potential PET-MAD-S were at most 0.01 eV lower in DFT. For this record DFT relaxed all but the 32 held atoms of the slab's 84 (Ge₂₈Si₂₈H₂₄O₄), in a periodic cell of 11.07 by 11.07 Å at 90° (1.22 nm²) that is 27.5 Å high. The cell's sides and the held atoms' places were set beforehand, with our DFT code, another plane-wave PAW code.", "dft": "Plane-wave PAW DFT in VASP 6.6.1, with a cutoff of 500 eV, a 2×2 mesh of k-points shifted from Γ by 0.5 and 0.5 of a step, Gaussian smearing of 0.01 eV and a dipole correction. Each gas is one molecule in a box, at the same cutoff. The PAW datasets are VASP's F_GW_new, Ge_GW, H_GW, O_GW_new and Si, whose projectors are applied in real space on slabs. Structures were converged on r²SCAN+rVV10's own forces, to 0.03 eV/Å unless a doubt says otherwise, by our optimiser, in which a learned potential only chooses the next point. Each energy is then a single point from a fresh start, with its total moment held at a whole number. Where a closed shell on a slab had orbitals that polarise easily, or a narrow gap, a start with opposed moments was tried too, and a triplet if that won, if the gap was narrow or, in r²SCAN+rVV10, if one atom had filled and empty levels close together. A molecule with a small gap was tried at other total moments. Other methods began from r²SCAN+rVV10's moments, and on a slab kept an open shell's total. The lowest state is given, and that search can miss a lower one. The values in HSE06-D3(BJ), rev-vdW-DF2 and RPBE are such single points on r²SCAN+rVV10's structures, and not those methods' own minima or saddles. RPBE has no dispersion term, so can put a state that dispersion binds, as it does a large adsorbed molecule, far too high. Short launches in RPBE start each run, seed its spins, and print the charges of r²SCAN+rVV10's orbitals, which they then hold still. Their energies and forces, of which VASP can warn, aren't used. HSE06's exact exchange is on VASP's coarser grid (PRECFOCK = Fast), which by an estimate puts about 1% of such cases off by 0.02 to 0.05 eV, or over 10% of a small value.", "search": "Paths were searched with the potential PET-MAD (PET-MAD-S 1.6, learned from r²SCAN without spin), with D3(BJ) added. From 1 choice of reacting atoms it relaxed 167 poses with the bonds half made, tried to climb from 17 of them to saddles, and drove the bonds from 16 other starts, and found 13 paths, repeats included. 5 of the lowest paths were then tried in DFT. The record gives one that runs downhill from the gas if there is one, and otherwise the lowest, preferring those without side reactions. Each saddle has a negative curvature in DFT, and was followed down on both sides. A lower path, or another reaction altogether, may exist. Any barrier between the gas and the path's start wasn't searched for in DFT. Beside those counts, a second search from 31 new starts, with another learned potential, offered DFT two further paths. The path that is given came from it. The lowest product was also sought by a second search, from new starts. Adsorbed forms were then sought again, by 236 relaxations on PET-MAD, this time also keeping those in which a proton passes to a base. DFT relaxed none of the new forms.", "clusters": "A value “on a cluster” is the slab's in HSE06-D3(BJ), plus the named method's less HSE06-D3(BJ)'s on H18F2Ge4OSi5, which is cut from each structure around the reacting atoms, with H on its 13 cut bonds. A gas is its own cluster. Those runs are PySCF's, all-electron and scalar-relativistic (X2C), with density fitting and no counterpoise correction. The functionals are in x2c-TZVPPall with added diffuse functions, and the VV10 and rVV10 terms are evaluated on densities that were converged without them. Whatever the cluster leaves out, such as most of a molecule's binding by dispersion, stays the hybrid's. As a test of the cut, the change from r²SCAN+rVV10 to HSE06-D3(BJ) in the barrier differs by 0.00 eV between cluster and slab, or 0% of that value. In six steps of deposition, ωB97M-V's values on a cluster lay a mean 0.07 eV (6%) from its values on the whole slab in our DFT code, mostly binding more, and 0.19 eV (25%) for one adsorption.", "zero_point_terms": "They are harmonic, from the vibrations of 15 atoms at and around the reacting bonds, with all the others held. DFT's are from central differences of 0.03 Å, which soften the turning of an X–H, so that a free H₂'s or HF's reads up to about 200i cm⁻¹. "}, "known_errors": ["Where 17 saddles from the same search were set against experiments, mostly for small molecules on silicon and metals, r²SCAN+rVV10's energy from the gas was off by 0.38 eV on average (70% of their mean size), and too low in 16. Against seven measured activation energies of eliminations from silanes, halodisilanes and germanes in the gas, r²SCAN+rVV10 with zero-point terms was off by 0.18 eV on average (8%), and missed our mark on the changes between like reactions (0.28 eV off, or about 100% of their mean size). On those molecules ωB97M-V (7%) and CCSD(T) (5%) met our marks. The highest step of one atom's removal didn't predict the measured activation energies of eight whole etches of Si and SiO₂, and missed our mark. Three of those, all by halogens or their atoms, had a stage for which no path to a stable product was found, and the other five were off by 0.8 eV on average (about 80%). These checks, and any counts of repeated searches, are from calculations in our DFT code, another code. The quickest 26 of 28 steps that were searched afresh in both codes had the same sort of outcome, though in one a search found only a part of the path. Their r²SCAN+rVV10 barriers and other energies differed by a mean 0.018 eV (under 2%), and by at most 0.05 eV but for two reaction energies (0.13 and 0.28 eV), whose searches probably found different products. The other 2 weren't compared.", "In a random 44 steps with a whole barrier, a harder search from another seed moved that by a mean 0.04 eV (3%), and lowered no highest saddle by over 0.05 eV, but in two it found only a barrier 0.3 or 0.5 eV (5 or 48%) higher. Of eight with a partial or stray path, it lowered one by 1.05 eV (75% of those barriers' mean). Of 11 with no barrier, it gave a saddle in one. ", "Energies are electronic ones, extrapolated to no smearing, with no zero-point, thermal or entropy terms and no spin–orbit coupling. They hold for this slab and coverage, and the slab's size wasn't varied for this case.", "A lower adsorbed form may still lie nearby. "], "doubts": ["The alloy is one random arrangement, with each layer half Ge and every dimer Si–Ge, whereas Ge gathers at a real face."], "reacting_bonds": {"mechanism_searched": "The reacting Si atom gains F, and the Si atom from which it parts gains H. The proton goes by way of a second HF, which takes it and gives up one of its own.", "site_and_mechanism": "by a relay", "bonds_to_form": ["Si49–F85", "F87–H86", "Si42–H88"], "bonds_to_break": ["F85–H86", "F87–H88", "Si49–Si42"]}, "outcome": "Two saddles were found on the path. On its path the second molecule reacts by itself, and relays no proton, and the first only takes its place afterwards.", "values": [{"quantity": "barrier", "definition": "The energy of saddle 1 less that of the adsorbed complex. It's the path's largest rise from a minimum to a later saddle. The path itself starts 0.24 eV above the latter, and no barrier between those two was calculated.", "eV": {"r²SCAN+rVV10": 1.48, "HSE06-D3(BJ)": 1.71, "rev-vdW-DF2": 1.43, "RPBE": 1.61, "ωB97M-V on a cluster": 1.75}, "agreement": "The slab's 3 methods with dispersion span 0.28 eV, or 19% of r²SCAN+rVV10's value.", "zero_point_term_to_add_eV": {"r²SCAN+rVV10": -0.17}}, {"quantity": "saddle's energy from the gas", "definition": "The energy of saddle 1 less that of the reactants apart. It's negative where the saddle lies below the gas's level.", "eV": {"r²SCAN+rVV10": 0.02, "HSE06-D3(BJ)": 0.38, "rev-vdW-DF2": 0.05, "RPBE": 0.91, "ωB97M-V on a cluster": 0.43}, "agreement": "The slab's 3 methods with dispersion agree on the sign, and span 0.36 eV.", "zero_point_term_to_add_eV": {"r²SCAN+rVV10": 0.0}}, {"quantity": "reverse barrier", "definition": "The energy of saddle 1 less that of the path's end. It's the largest such rise on the way back from the path's end.", "eV": {"r²SCAN+rVV10": 1.46, "HSE06-D3(BJ)": 1.53, "rev-vdW-DF2": 1.31, "RPBE": 1.55, "ωB97M-V on a cluster": 1.84}, "agreement": "The slab's 3 methods with dispersion span 0.22 eV, or 15% of r²SCAN+rVV10's value.", "zero_point_term_to_add_eV": {"r²SCAN+rVV10": -0.1}}, {"quantity": "adsorption energy", "definition": "The energy of the adsorbed complex less that of the reactants apart. It's negative where the gas binds, before it reacts. Only places near the reacting sites were searched.", "eV": {"r²SCAN+rVV10": -1.46, "HSE06-D3(BJ)": -1.33, "rev-vdW-DF2": -1.39, "RPBE": -0.7, "ωB97M-V on a cluster": -1.32}, "agreement": "The slab's 3 methods with dispersion agree on the sign, and span 0.13 eV, or 9% of r²SCAN+rVV10's value. RPBE, without dispersion, has the same sign as r²SCAN+rVV10.", "zero_point_term_to_add_eV": {"r²SCAN+rVV10": 0.17}}, {"quantity": "reaction energy", "definition": "The energy of the products apart less that of the reactants apart. It's negative where the step releases energy. The surface after was relaxed from this path's end, and may not be in its lowest form.", "eV": {"r²SCAN+rVV10": -0.94, "HSE06-D3(BJ)": -0.71, "rev-vdW-DF2": -0.82, "RPBE": -0.43, "ωB97M-V on a cluster": -0.96}, "agreement": "The slab's 3 methods with dispersion agree on the sign, and span 0.23 eV, or 24% of r²SCAN+rVV10's value. RPBE, without dispersion, has the same sign as r²SCAN+rVV10.", "zero_point_term_to_add_eV": {"r²SCAN+rVV10": 0.03}}, {"quantity": "reaction energy to the lowest product found", "definition": "The same equation's energy, to the lowest product of a separate search over sites and conformers, which a learned potential proposed and DFT relaxed. No path to that product was calculated. This case's series take this value. Its route or site: by a relay. In it Si42 is bonded to H88, Si37, Si34 and Ge50; Si49 is bonded to F85, O73, Ge52 and Ge41; F85 is bonded to Si49; H88 is bonded to Si42.", "eV": {"r²SCAN+rVV10": -1.1, "HSE06-D3(BJ)": -0.86, "rev-vdW-DF2": -0.94, "RPBE": -0.56}, "agreement": "The slab's 3 methods with dispersion agree on the sign, and span 0.24 eV, or 22% of r²SCAN+rVV10's value. RPBE, without dispersion, has the same sign as r²SCAN+rVV10."}, {"quantity": "reaction energy before anything leaves", "definition": "The energy of the path's end less that of the reactants apart.", "eV": {"r²SCAN+rVV10": -1.45, "HSE06-D3(BJ)": -1.15, "rev-vdW-DF2": -1.27, "RPBE": -0.64, "ωB97M-V on a cluster": -1.41}, "agreement": "The slab's 3 methods with dispersion agree on the sign, and span 0.30 eV, or 21% of r²SCAN+rVV10's value. RPBE, without dispersion, has the same sign as r²SCAN+rVV10.", "zero_point_term_to_add_eV": {"r²SCAN+rVV10": 0.1}}, {"quantity": "desorption energy of what leaves", "definition": "The energy of the products apart less that of the path's end. It includes the surface's relaxation afterwards, and no barrier to it was searched for. In r²SCAN+rVV10 its surface after the step lies 0.16 eV above the lowest product found, so a better way to the gas may need up to that much less.", "eV": {"r²SCAN+rVV10": 0.5, "HSE06-D3(BJ)": 0.44, "rev-vdW-DF2": 0.45, "RPBE": 0.21, "ωB97M-V on a cluster": 0.45}, "agreement": "The slab's 3 methods with dispersion agree on the sign, and span 0.06 eV, or 12% of r²SCAN+rVV10's value. RPBE, without dispersion, has the same sign as r²SCAN+rVV10.", "zero_point_term_to_add_eV": {"r²SCAN+rVV10": -0.07}}], "rate_constants": {"about": "log₁₀ of rates in s⁻¹ over one saddle at one site, by harmonic transition-state theory. Each takes its method's energies, and r²SCAN+rVV10's quantum vibrations of the atoms that the zero-point terms cover, with those under 50 cm⁻¹ raised to that. The spread is that of the methods with dispersion. It isn't the whole error, since tunnelling, other paths, anharmonic motion and the other atoms' entropy are left out. None is given where a barrier is too low for the theory, or from a molecule that the method binds by under 3kT. They haven't been checked against measurements, and aren't rates of growth or etching.", "tables": [{"of": "From the adsorbed complex over saddle 1. The molecule can desorb instead, so this doesn't rank gases by how readily they react.", "rates": [{"celsius": 25, "log10_per_second": {"r²SCAN+rVV10": -9.7, "HSE06-D3(BJ)": -13.6, "rev-vdW-DF2": -8.9, "RPBE": -12.0, "ωB97M-V on a cluster": -14.4}, "spread_in_decades": 5.5}, {"celsius": 250, "log10_per_second": {"r²SCAN+rVV10": -0.1, "HSE06-D3(BJ)": -2.3, "rev-vdW-DF2": 0.4, "RPBE": -1.4, "ωB97M-V on a cluster": -2.7}, "spread_in_decades": 3.1}, {"celsius": 600, "log10_per_second": {"r²SCAN+rVV10": 5.1, "HSE06-D3(BJ)": 3.8, "rev-vdW-DF2": 5.4, "RPBE": 4.3, "ωB97M-V on a cluster": 3.5}, "spread_in_decades": 1.9}]}, {"of": "Backwards from the path's end over saddle 1. The molecule can desorb instead, so this doesn't rank gases by how readily they react.", "rates": [{"celsius": 25, "log10_per_second": {"r²SCAN+rVV10": -10.7, "HSE06-D3(BJ)": -11.9, "rev-vdW-DF2": -8.2, "RPBE": -12.1, "ωB97M-V on a cluster": -17.1}, "spread_in_decades": 8.9}, {"celsius": 250, "log10_per_second": {"r²SCAN+rVV10": -0.8, "HSE06-D3(BJ)": -1.5, "rev-vdW-DF2": 0.7, "RPBE": -1.6, "ωB97M-V on a cluster": -4.4}, "spread_in_decades": 5.1}, {"celsius": 600, "log10_per_second": {"r²SCAN+rVV10": 4.5, "HSE06-D3(BJ)": 4.1, "rev-vdW-DF2": 5.4, "RPBE": null, "ωB97M-V on a cluster": 2.3}, "spread_in_decades": 3.1}]}]}, "notes": ["Where two minima follow each other on the path, the saddle between them wasn't located. They can differ in conformation or in bonding."], "states": {"about": "All of these are r²SCAN+rVV10's, unless a key names another method. An atom's number is its place in the cell, and a bonded neighbour is any atom within about 1.3 times the sum of the covalent radii, which at a saddle can be a mere contact. Energies count from the surface before the step, with any arriving gas far away. An imaginary wavenumber is from DFT's curvature along a direction that the optimiser's model gave, so its size is roughly a lower limit. Stiff vibrations are the harmonic ones above 1300 cm⁻¹, of the atoms around the reacting bonds alone. A slab's gap and edges are those of the whole thin slab at its k-points, surface states and underside included, so they aren't the material's own. Those points omit Γ, so they can overstate even the slab's gap, and serve only to compare states. Where a molecule has no bound empty level, its LUMO is a state of its box. The dipole is the whole cell's, and is positive where its positive end is on top. Bader's charges are left out where their basins were doubtful, and on a slab with covalent bonds between like atoms, where their signs can mislead. Hirshfeld's are on another scale, and are usually several times smaller. ", "in_order": [{"state": "the surface before the step", "is": "a minimum", "lengths_Å": {"Si49–Si42": 2.36}, "stiff_vibrations_per_cm": [2059, 2065, 3799], "bonded_neighbours_Å": {"Si42": "Si37 2.36, Si49 2.36, Si34 2.38, Ge50 2.41", "Si49": "O73 1.66, Si42 2.36, Ge41 2.40, Ge52 2.47"}, "hirshfeld_charges_e": {"Si42": -0.01, "Si49": 0.17}, "gap_eV": {"r²SCAN+rVV10": 1.49, "HSE06-D3(BJ)": 1.89}, "band_edges_from_the_vacuum_eV": {"r²SCAN+rVV10": {"highest_filled": -4.73, "lowest_empty": -3.24}, "HSE06-D3(BJ)": {"highest_filled": -4.99, "lowest_empty": -3.1}}, "dipole_e_Å": 0.22}, {"state": "the first arriving gas", "is": "a molecule of HF", "lengths_Å": {"F85–H86": 0.92}, "stiff_vibrations_per_cm": [4055], "bonded_neighbours_Å": {"F85": "H86 0.92", "H86": "F85 0.92"}, "hirshfeld_charges_e": {"F85": -0.22, "H86": 0.22}, "homo_lumo_gap_eV": {"r²SCAN+rVV10": 9.72, "HSE06-D3(BJ)": 10.73}}, {"state": "the second arriving gas", "is": "a molecule of HF", "lengths_Å": {"F87–H88": 0.92}, "stiff_vibrations_per_cm": [4055], "bonded_neighbours_Å": {"F87": "H88 0.92", "H88": "F87 0.92"}, "hirshfeld_charges_e": {"F87": -0.22, "H88": 0.22}, "homo_lumo_gap_eV": {"r²SCAN+rVV10": 9.72, "HSE06-D3(BJ)": 10.73}}, {"state": "the adsorbed complex", "is": "a minimum off the path, the lowest that was found with the gas whole, which may lie at another site", "energy_eV": -1.46, "lengths_Å": {"F87–H86": 3.36, "F85–H86": 0.97, "F87–H88": 0.97, "H88–O76": 1.54, "H86–O73": 1.57}, "stiff_vibrations_per_cm": [2069, 2107, 3018, 3064, 3611], "bonded_neighbours_Å": {"O73": "H74 0.97, Si49 1.69", "O76": "H77 0.96, Si51 1.70", "F85": "H86 0.97", "H86": "F85 0.97", "F87": "H88 0.97", "H88": "F87 0.97"}, "hirshfeld_charges_e": {"O73": -0.25, "O76": -0.23, "F85": -0.2, "H86": 0.13, "F87": -0.19, "H88": 0.13}, "gap_eV": {"r²SCAN+rVV10": 1.46, "HSE06-D3(BJ)": 1.86}, "dipole_e_Å": 0.02}, {"state": "the path's start", "is": "a minimum", "energy_eV": -1.22, "lengths_Å": {"Si49–F85": 3.99, "F87–H86": 1.72, "Si42–H88": 3.48, "F85–H86": 0.95, "F87–H88": 0.99, "Si49–Si42": 2.36}}, {"state": "saddle 1", "is": "a saddle", "energy_eV": 0.02, "lengths_Å": {"Si49–F85": 3.5, "F87–H86": 1.36, "Si42–H88": 1.73, "F85–H86": 1.0, "F87–H88": 1.4, "Si49–Si42": 2.68}, "angles_deg": {"H86–F85–Si49": 56, "Si42–Si49–F85": 109, "F85–H86–F87": 172, "H88–F87–H86": 124, "F87–H88–Si42": 145, "Si49–Si42–H88": 43}, "imaginary_wavenumber_per_cm": 866, "stiff_vibrations_per_cm": [2107, 2113, 2525, 3687], "bonded_neighbours_Å": {"Si42": "H88 1.73, Si37 2.38, Si34 2.41, Si49 2.68, Ge50 2.41", "Si49": "O73 1.63, H88 1.83, Ge41 2.40, Ge52 2.44, Si42 2.68", "F85": "H86 1.00", "H86": "F85 1.00", "F87": "none", "H88": "Si42 1.73, Si49 1.83"}, "hirshfeld_charges_e": {"Si42": 0.05, "Si49": 0.23, "F85": -0.2, "H86": 0.1, "F87": -0.21, "H88": 0.0}, "gap_eV": {"r²SCAN+rVV10": 1.56, "HSE06-D3(BJ)": 1.96}, "dipole_e_Å": -0.23}, {"state": "intermediate 1", "is": "a minimum", "energy_eV": -0.4, "lengths_Å": {"Si49–F85": 3.38, "F87–H86": 1.1, "Si42–H88": 1.59, "F85–H86": 1.19, "F87–H88": 2.32, "Si49–Si42": 3.18}, "other_bonds_since_the_reactants": "Si49–H88 formed"}, {"state": "intermediate 2", "is": "a minimum", "energy_eV": -1.38, "lengths_Å": {"Si49–F85": 3.3, "F87–H86": 1.77, "Si42–H88": 1.49, "F85–H86": 0.94, "F87–H88": 2.29, "Si49–Si42": 3.67}, "other_bonds_since_the_reactants": "Si49–F87 formed"}, {"state": "saddle 2", "is": "a saddle", "energy_eV": -0.19, "lengths_Å": {"Si49–F85": 1.94, "F87–H86": 1.12, "Si42–H88": 1.51, "F85–H86": 1.18, "F87–H88": 2.51, "Si49–Si42": 3.53}, "angles_deg": {"H86–F85–Si49": 77, "Si42–Si49–F85": 80, "F85–H86–F87": 138, "H88–F87–H86": 73, "F87–H88–Si42": 116, "Si49–Si42–H88": 15}, "imaginary_wavenumber_per_cm": 468, "stiff_vibrations_per_cm": [1841, 2025, 2088, 2100, 3795], "bonded_neighbours_Å": {"Si42": "H88 1.51, Si37 2.34, Si34 2.36, Ge50 2.39", "Si49": "O73 1.65, F85 1.94, F87 1.94, Ge41 2.46, Ge52 2.46", "F85": "H86 1.18, Si49 1.94", "H86": "F87 1.12, F85 1.18", "F87": "H86 1.12, Si49 1.94", "H88": "Si42 1.51"}, "hirshfeld_charges_e": {"Si42": 0.06, "Si49": 0.31, "F85": -0.16, "H86": 0.14, "F87": -0.13, "H88": -0.09}, "gap_eV": {"r²SCAN+rVV10": 1.66, "HSE06-D3(BJ)": 2.06}, "dipole_e_Å": 0.14}, {"state": "the path's end", "is": "a minimum", "energy_eV": -1.45, "lengths_Å": {"Si49–F85": 1.64, "F87–H86": 0.94, "Si42–H88": 1.49, "F85–H86": 1.69, "F87–H88": 4.29, "Si49–Si42": 3.71}, "stiff_vibrations_per_cm": [2094, 2103, 2171, 3660, 3781], "bonded_neighbours_Å": {"Si42": "H88 1.49, Si37 2.34, Si34 2.35, Ge50 2.39", "Si49": "O73 1.64, F85 1.64, Ge52 2.42, Ge41 2.46", "F85": "Si49 1.64", "H86": "F87 0.94", "F87": "H86 0.94", "H88": "Si42 1.49"}, "hirshfeld_charges_e": {"Si42": 0.05, "Si49": 0.32, "F85": -0.15, "H86": 0.15, "F87": -0.18, "H88": -0.09}, "gap_eV": {"r²SCAN+rVV10": 1.68, "HSE06-D3(BJ)": 2.08}, "dipole_e_Å": -0.11}, {"state": "the surface after the step", "is": "a minimum", "lengths_Å": {"Si49–F85": 1.61, "Si42–H88": 1.49, "Si49–Si42": 3.69}, "stiff_vibrations_per_cm": [2068, 2099, 2185, 3792], "bonded_neighbours_Å": {"Si42": "H88 1.49, Si37 2.34, Si34 2.35, Ge50 2.39", "Si49": "F85 1.61, O73 1.64, Ge52 2.43, Ge41 2.46", "F85": "Si49 1.61", "H88": "Si42 1.49"}, "hirshfeld_charges_e": {"Si42": 0.05, "Si49": 0.32, "F85": -0.2, "H88": -0.09}, "gap_eV": {"r²SCAN+rVV10": 1.67, "HSE06-D3(BJ)": 2.07}, "band_edges_from_the_vacuum_eV": {"r²SCAN+rVV10": {"highest_filled": -4.96, "lowest_empty": -3.29}, "HSE06-D3(BJ)": {"highest_filled": -5.24, "lowest_empty": -3.17}}, "dipole_e_Å": 0.07}, {"state": "the leaving gas", "is": "a molecule of HF", "lengths_Å": {"F87–H86": 0.92}, "stiff_vibrations_per_cm": [4056], "bonded_neighbours_Å": {"H86": "F87 0.92", "F87": "H86 0.92"}, "hirshfeld_charges_e": {"H86": 0.22, "F87": -0.22}, "homo_lumo_gap_eV": {"r²SCAN+rVV10": 9.72, "HSE06-D3(BJ)": 10.73}}]}, "structures": {"about": "Positions in Å of the reacting groups and the atoms that hold them, with the vacuum along +z. The minima and saddles are r²SCAN+rVV10's. The slab is periodic in its plane, so two bonded atoms may be printed a cell apart.", "the path's start": "Si34 5.53 8.30 12.64; Si37 8.29 5.54 12.38; Ge41 4.21 4.07 13.98; Si42 7.00 6.85 13.86; Si49 6.11 5.05 15.08; Ge50 8.81 7.77 15.16; Ge52 7.81 3.29 15.17; O73 5.81 5.59 16.67; F85 2.85 6.06 17.15; H86 3.37 6.86 17.12; F87 4.82 7.78 17.05; H88 5.33 6.94 16.90", "saddle 1": "Si34 5.54 8.32 12.64; Si37 8.26 5.50 12.42; Ge41 4.20 4.03 13.95; Si42 7.03 6.90 13.89; Si49 6.04 4.82 15.26; Ge50 8.85 7.76 15.21; Ge52 7.90 3.24 15.16; O73 5.79 4.98 16.87; F85 2.98 5.75 16.67; H86 3.56 6.37 16.13; F87 4.48 7.10 15.45; H88 5.65 6.56 14.88", "saddle 2": "Si34 5.53 8.35 12.57; Si37 8.27 5.54 12.36; Ge41 4.23 4.02 14.07; Si42 7.04 6.98 13.74; Si49 5.84 4.44 15.88; Ge50 8.79 7.81 15.13; Ge52 7.86 3.17 15.26; O73 5.42 3.46 17.13; F85 4.80 5.94 16.54; H86 5.88 6.14 16.97; F87 6.91 5.68 16.93; H88 6.18 6.04 14.56", "the path's end": "Si34 5.53 8.37 12.55; Si37 8.27 5.54 12.36; Ge41 4.22 4.02 14.13; Si42 7.01 6.97 13.72; Si49 5.91 4.20 15.91; Ge50 8.76 7.80 15.13; Ge52 7.96 3.09 15.26; O73 5.45 3.17 17.11; F85 6.13 5.61 16.72; H86 7.54 5.70 17.63; F87 8.38 5.61 18.06; H88 6.09 6.08 14.46"}, "run_times": ["search for the step's paths with the learned potential PET-MAD and D3(BJ) (88 atoms): 5,502 s on 16 vCPUs (AMD EPYC).", "starts for a second search with the learned potential PET-MAD and D3(BJ) (88 atoms): 248 s on 8 vCPUs (AMD EPYC).", "searches for saddles and their ends with a learned potential, and not DFT (88 atoms): 202 s on one shared H100.", "single points on a second search's paths with the learned potential PET-MAD and D3(BJ) (88 atoms): 171 s on 4 vCPUs (AMD EPYC).", "search for the lowest product with the learned potential PET-MAD and D3(BJ), 2 runs (86 to 88 atoms): 244 to 303 s each on 16 vCPUs (AMD EPYC, Intel Xeon).", "first guesses at the step's saddles with the learned potential PET-MAD and D3(BJ) (86 atoms): 353 s on 16 vCPUs (AMD EPYC).", "relaxations with a learned potential, and not DFT (86 atoms): 48 s on one shared H100.", "checks of the proposed structures with the learned potential PET-MAD and D3(BJ) (86 atoms): 14 s on 8 vCPUs (Intel Xeon).", "search for adsorbed complexes with the learned potential PET-MAD and D3(BJ), 2 runs (88 atoms): 485 to 521 s each on 16 vCPUs (Intel Xeon).", "single points of a molecule or a capped cluster in HSE06-D3(BJ), ωB97M-V, r²SCAN+rVV10, in a triple-zeta basis, in PySCF, 6 runs (26 to 30 atoms): 233 to 488 s each on 16 vCPUs (AMD EPYC, Intel Xeon).", "single points of a molecule or a capped cluster in HSE06-D3(BJ), ωB97M-V, r²SCAN+rVV10, in a triple-zeta basis, in PySCF, 2 runs (2 atoms): 10 to 11 s each on 8 vCPUs (AMD EPYC, Intel Xeon)."]}